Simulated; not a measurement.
{"formula": "Sc3Co", "space_group": "Cmcm", "property": "electric field gradients and quadrupole couplings", "method": {"name": "r²SCAN", "program": "dft", "known_error": "These runs use the DFT code's usual PAW data, as the ground state did."}, "notes": ["The gradients are for atoms at rest. Vzz is the tensor's principal value of largest size. A coupling is the size of eQVzz/h, for the isotope's tabulated quadrupole moment Q (Stone, IAEA, INDC(NDS)-0833, 2021). A site's number counts its element's sites in the structure's order.", "The gradients are those of the magnetic state, whose order, uneven filling of the orbitals or slight distortion can give a site a gradient or an asymmetry that the structure's symmetry forbids. Where it makes a site's atoms differ, the largest is given. An NQR line leaves out the hyperfine field of that order, which would split it.", "The remaining notes are on the crystal's structure and ground state.", "r²SCAN puts the magnetic metals Cr, Fe and Co too low in energy beside many of their compounds, so one that has been made can seem unstable, most of all where that element is among its competing phases.", "r²SCAN can give a metal moments that are too large, or that the real one lacks, and can choose the wrong order."], "caution": "Some of these results are doubtful; see the notes after them.", "values": {"sites": {"Sc1": {"Vzz_1e21_V_per_m2": 1.94, "asymmetry": 0.71, "Vzz_axis": "along c", "isotope": "45Sc", "quadrupole_coupling_size_MHz": 10.3, "highest_NQR_line_MHz": 2.1}, "Sc2": {"Vzz_1e21_V_per_m2": -1.7, "asymmetry": 0.26, "Vzz_axis": "at 41° to its shortest bond (to Co)", "isotope": "45Sc", "quadrupole_coupling_size_MHz": 9.03, "highest_NQR_line_MHz": 1.92}, "Co": {"Vzz_1e21_V_per_m2": 5.51, "asymmetry": 0.84, "isotope": "59Co", "quadrupole_coupling_size_MHz": 55.9, "highest_NQR_line_MHz": 11.1}}}, "structure": {"cell": {"a": 3.333, "b": 11.36, "c": 8.692}, "sites": [["Sc", "4c", 0, 0.0708, 0.25], ["Sc", "8f", 0, 0.3582, 0.0668], ["Co", "4c", 0, 0.7445, 0.25]], "relaxed_in": "r²SCAN", "starting_structure": "a calculated one from the Alexandria database"}, "ground_state": {"method": "r²SCAN", "program": "dft", "energy_above_hull_meV_per_atom": 27, "magnetic_order": "ferrimagnetic", "kind_of_order_is_decided_in_this_method": false}, "notes_on_the_results": {"notes": ["At Co, a coarser mesh of k-points may change the gradient by up to a quarter, or by 0.04 × 10²¹ V/m² where it is small.", "Where the asymmetry is near 1, Vzz's sign and axis say little.", "The remaining notes are on the crystal's structure and ground state.", "Another structure of this formula, one built by analogy with a form of Y₃Co, in space group P2_12_12_1, lies 10 meV per atom below the crystal.", "Another structure of this formula, in space group Pnma, lies 8 meV per atom below the crystal."]}, "run_times": {"this_property": ["r²SCAN single point with electric field gradients (8 atoms, 2,430 k-points, spin-polarised): 3.2 min on 16 vCPUs (Intel Xeon).", "r²SCAN single point with electric field gradients on a coarser k-mesh as a check (8 atoms, 1,176 k-points, spin-polarised): 8.6 min on 4 vCPUs (Intel Xeon).", "Together these used 86 vCPU-minutes."]}}